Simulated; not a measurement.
{"material": "amorphous Ti₀.₇Ca₀.₃O₁.₇ on Si₃Ge", "family": "amorphous insulators on silicon, germanium and other cubic channels", "design": {"channel": "Si3Ge", "host": "Ti", "guest": "Ca", "share": 0.3, "nitrogen": 0}, "what": "one cell of amorphous Ti₀.₇Ca₀.₃O₁.₇", "formula": "Ca12Ti28O68", "method": "Quenched from the melt with the learned potential PET-MAD, which also gave the vibrations, and relaxed with its cell in r²SCAN (our DFT code). The gap with vibrations is from one snapshot, so its difference from the gap at rest is noisy. A gap is at Γ. It passes over one filled level for every 20 anions, and up to as many empty ones that are spread over fewer than ten atoms. The number of empty levels that are passed over is 2 in r²SCAN, 1 in HSE06, and in dielectric-dependent PBE0 1 at rest and 1 in the snapshot. So those four gaps may not all end on the same level. With 1 empty level passed over in each, and the same filled ones, the gaps would be 3.55, 4.77, 5.53 and 5.24 eV. Our DFT code is version 0.2.0, and VASP is version 6.6.1, in our patched build r10. PET-MAD gives forces in two ways, as the gradient of its energy and by a quicker direct prediction, which needn't agree with it. This cell was quenched with the gradient, and the glasses in the method's own check against measurements with the direct forces. The optical permittivity is from r²SCAN in VASP.", "check_against_measurements": {"summary": "This method failed its check, against internal photoemission from one group on 12 channels and photoemission from seven groups on silicon. Between channels, a change in the insulator's conduction edge over the channel's valence edge was 0.68 eV off (root mean square), where 0.5 was allowed and predicting no change gives 0.70. A change of insulator was 0.69 eV off for electrons, against 0.64, and 0.87 for holes, against 0.92. Without silica, both were about twice as far off as predicting no change. Against internal photoemission, the conduction edges of insulators other than silica lay 0.5 eV too low on silicon, on average, and 0.5 eV too high on germanium. Barriers for holes were 0.7 eV too high on average, and Al₂O₃'s and HfO₂'s on silicon 0.9 to 2.3 eV too high. Nine of the alloy channels weren't compared, SiGe among them. The channel's gap, which the barrier for electrons subtracts, is unchecked, as are the density, the permittivity and the bonds.", "properties": {}}, "caveats": ["By our own rule, a cell is partly crystallised if its cations' strongest Bragg peak is over half a perfect crystal's. Glassy ones have 0.15 to 0.4 of it, and some lie between.", "The hybrid's gaps of these glasses can miss those of real films by about 2 eV either way. Silica's is 9.9 eV against a measured 8.9 (Afanas'ev and Stesmans, 2000)."], "quench_ps": 13.8, "partly_crystallised": false, "density_g_cm3": 3.186, "optical_permittivity_zz": 4.003, "gap_ev": {"r2scan": 3.646, "hse06": 4.767, "dielectric_dependent_pbe0": 5.534, "dielectric_dependent_pbe0_with_vibrations": 5.241}, "cations": {"Ca": {"anions_around": 6.5, "median_bond_angstrom": 2.417}, "Ti": {"anions_around": 5.107, "median_bond_angstrom": 1.911}}, "largest_force_left_ev_angstrom": 0.041, "structure_from_learned_potential": {"lattice_angstrom": [[11.502, 0.0, 0.0], [0.0, 11.502, 0.0], [0.0, 0.0, 11.502]], "sites_fractional": [["Ti", 0.8615, 0.3605, 0.2024], ["O", 0.7238, 0.056, 0.9973], ["O", 0.2968, 0.9116, 0.7602], ["Ti", 0.1822, 0.6037, 0.3797], ["Ca", 0.4191, 0.4961, 0.2716], ["Ti", 0.2636, 0.0274, 0.0864], ["O", 0.7715, 0.7084, 0.128], ["Ti", 0.1268, 0.6539, 0.7936], ["Ti", 0.6155, 0.8833, 0.4385], ["O", 0.9191, 0.8082, 0.4166], ["Ca", 0.9172, 0.6544, 0.2795], ["O", 0.049, 0.6067, 0.4633], ["O", 0.9817, 0.2806, 0.2795], ["Ca", 0.5253, 0.186, 0.5474], ["Ti", 0.4729, 0.6023, 0.516], ["Ca", 0.8791, 0.5841, 0.6323], ["Ti", 0.4113, 0.0302, 0.8012], ["O", 0.0845, 0.8196, 0.8199], ["Ti", 0.91, 0.872, 0.7868], ["O", 0.6384, 0.1614, 0.7087], ["O", 0.7429, 0.656, 0.7833], ["O", 0.9366, 0.0925, 0.1262], ["O", 0.8373, 0.0391, 0.432], ["Ti", 0.6676, 0.0452, 0.8295], ["O", 0.1102, 0.419, 0.0246], ["O", 0.8076, 0.1451, 0.8267], ["Ca", 0.6194, 0.7865, 0.7015], ["O", 0.2501, 0.3257, 0.75], ["O", 0.5375, 0.0157, 0.4411], ["O", 0.6266, 0.1388, 0.1934], ["O", 0.1265, 0.6049, 0.2329], ["O", 0.2431, 0.965, 0.2318], ["O", 0.9218, 0.2294, 0.6572], ["O", 0.1141, 0.665, 0.9834], ["Ti", 0.8628, 0.1479, 0.9991], ["O", 0.8242, 0.5314, 0.4446], ["O", 0.1602, 0.1461, 0.0877], ["O", 0.2865, 0.9875, 0.4619], ["O", 0.9882, 0.2264, 0.9039], ["Ti", 0.3919, 0.5327, 0.7391], ["O", 0.7839, 0.3935, 0.7746], ["O", 0.3482, 0.6308, 0.4289], ["O", 0.4082, 0.4725, 0.5974], ["Ti", 0.0578, 0.7658, 0.5302], ["Ti", 0.1739, 0.5466, 0.0839], ["O", 0.2892, 0.0658, 0.9155], ["O", 0.6798, 0.8457, 0.297], ["Ti", 0.5993, 0.2876, 0.245], ["O", 0.382, 0.1324, 0.6913], ["Ca", 0.3289, 0.8234, 0.5788], ["O", 0.52, 0.492, 0.8319], ["O", 0.5258, 0.6559, 0.1959], ["Ca", 0.9277, 0.2085, 0.4634], ["O", 0.7375, 0.3577, 0.3086], ["O", 0.1797, 0.7777, 0.4069], ["Ti", 0.7558, 0.6835, 0.968], ["O", 0.7318, 0.5247, 0.9549], ["O", 0.0436, 0.0442, 0.327], ["O", 0.9298, 0.7763, 0.6488], ["O", 0.526, 0.0865, 0.9139], ["O", 0.1375, 0.1066, 0.7465], ["O", 0.4061, 0.0928, 0.1194], ["Ti", 0.1714, 0.9622, 0.844], ["O", 0.9159, 0.9988, 0.6744], ["O", 0.8232, 0.2905, 0.0614], ["O", 0.5641, 0.5195, 0.4119], ["O", 0.1743, 0.9077, 0.0037], ["O", 0.7241, 0.8754, 0.5569], ["Ti", 0.7003, 0.4513, 0.47], ["Ti", 0.6756, 0.5132, 0.7889], ["Ti", 0.8758, 0.9243, 0.5251], ["Ti", 0.1688, 0.9399, 0.3822], ["O", 0.9837, 0.9951, 0.8834], ["O", 0.5394, 0.9537, 0.7467], ["Ca", 0.5187, 0.5416, 0.028], ["Ti", 0.2395, 0.2152, 0.652], ["O", 0.2366, 0.4497, 0.368], ["Ca", 0.9267, 0.4305, 0.9365], ["O", 0.3247, 0.5289, 0.0925], ["Ca", 0.3939, 0.0905, 0.3223], ["O", 0.9054, 0.4947, 0.1587], ["O", 0.1647, 0.7104, 0.6407], ["O", 0.5237, 0.7684, 0.5035], ["Ca", 0.869, 0.9432, 0.2525], ["Ti", 0.2206, 0.3006, 0.4216], ["O", 0.5372, 0.3894, 0.1494], ["Ti", 0.7678, 0.2568, 0.6945], ["O", 0.0096, 0.5572, 0.7819], ["O", 0.6096, 0.7284, 0.9808], ["O", 0.9917, 0.8147, 0.1533], ["O", 0.8957, 0.7744, 0.9301], ["O", 0.6652, 0.5202, 0.6206], ["O", 0.7527, 0.9069, 0.8077], ["O", 0.2134, 0.2036, 0.2992], ["Ti", 0.5625, 0.055, 0.0753], ["O", 0.2613, 0.5724, 0.8195], ["O", 0.7282, 0.3002, 0.5417], ["O", 0.3338, 0.2473, 0.5141], ["Ti", 0.0396, 0.8058, 0.011], ["Ti", 0.0701, 0.1562, 0.223], ["Ca", 0.1858, 0.2651, 0.9301], ["O", 0.1172, 0.2591, 0.5325], ["O", 0.4437, 0.6706, 0.68], ["O", 0.069, 0.9248, 0.5253], ["Ti", 0.9747, 0.1258, 0.7707], ["O", 0.5485, 0.9083, 0.1121], ["O", 0.4976, 0.2697, 0.3572], ["Ti", 0.6194, 0.7675, 0.1597]]}, "structure_after_r2scan": {"lattice_angstrom": [[11.5, -0.064, -0.056], [-0.064, 11.539, 0.038], [-0.056, 0.038, 11.428]], "sites_fractional": [["Ti", 0.8622, 0.3591, 0.2022], ["O", 0.723, 0.0546, 0.9992], ["O", 0.294, 0.9131, 0.7589], ["Ti", 0.1836, 0.6063, 0.3777], ["Ca", 0.4204, 0.4878, 0.2747], ["Ti", 0.2633, 0.0295, 0.0858], ["O", 0.7707, 0.713, 0.1319], ["Ti", 0.1289, 0.6536, 0.794], ["Ti", 0.6144, 0.8889, 0.4389], ["O", 0.9181, 0.8056, 0.4149], ["Ca", 0.9172, 0.6506, 0.2813], ["O", 0.0496, 0.6084, 0.46], ["O", 0.9832, 0.279, 0.2778], ["Ca", 0.5253, 0.1913, 0.5479], ["Ti", 0.4726, 0.6079, 0.5131], ["Ca", 0.8782, 0.5848, 0.6322], ["Ti", 0.4109, 0.0293, 0.8015], ["O", 0.0848, 0.8179, 0.8203], ["Ti", 0.9118, 0.8701, 0.7864], ["O", 0.6384, 0.1556, 0.709], ["O", 0.7453, 0.6555, 0.7862], ["O", 0.9385, 0.0898, 0.1249], ["O", 0.8345, 0.0342, 0.4288], ["Ti", 0.6675, 0.0405, 0.8314], ["O", 0.1097, 0.4179, 0.0246], ["O", 0.8091, 0.1406, 0.8276], ["Ca", 0.62, 0.7854, 0.7032], ["O", 0.2526, 0.3242, 0.7473], ["O", 0.5376, 0.021, 0.443], ["O", 0.6274, 0.1383, 0.1954], ["O", 0.1275, 0.6064, 0.2298], ["O", 0.2398, 0.9695, 0.2331], ["O", 0.9175, 0.2268, 0.6545], ["O", 0.118, 0.6636, 0.9833], ["Ti", 0.863, 0.1484, 0.9985], ["O", 0.826, 0.529, 0.4446], ["O", 0.1614, 0.1476, 0.0855], ["O", 0.2838, 0.9935, 0.4651], ["O", 0.9888, 0.2255, 0.9037], ["Ti", 0.3932, 0.5352, 0.7368], ["O", 0.783, 0.3898, 0.7804], ["O", 0.3494, 0.633, 0.4221], ["O", 0.4083, 0.4768, 0.5936], ["Ti", 0.0579, 0.7651, 0.5291], ["Ti", 0.1758, 0.5446, 0.0838], ["O", 0.2886, 0.0666, 0.9146], ["O", 0.6748, 0.8505, 0.2961], ["Ti", 0.6008, 0.287, 0.2439], ["O", 0.3832, 0.1319, 0.6899], ["Ca", 0.3297, 0.8276, 0.5791], ["O", 0.5212, 0.4935, 0.8305], ["O", 0.5256, 0.6544, 0.1948], ["Ca", 0.9256, 0.2043, 0.4602], ["O", 0.7398, 0.3544, 0.3088], ["O", 0.1821, 0.7807, 0.4084], ["Ti", 0.7565, 0.6849, 0.9707], ["O", 0.732, 0.5256, 0.959], ["O", 0.0419, 0.0467, 0.3302], ["O", 0.9315, 0.775, 0.6489], ["O", 0.5258, 0.0874, 0.914], ["O", 0.136, 0.1067, 0.7442], ["O", 0.4063, 0.0951, 0.1204], ["Ti", 0.1698, 0.9628, 0.844], ["O", 0.9148, 0.9962, 0.6736], ["O", 0.8232, 0.2892, 0.0609], ["O", 0.5661, 0.5256, 0.4126], ["O", 0.1755, 0.9072, 0.0044], ["O", 0.7242, 0.8717, 0.5572], ["Ti", 0.6989, 0.4534, 0.4733], ["Ti", 0.6786, 0.5118, 0.7944], ["Ti", 0.8757, 0.9206, 0.5235], ["Ti", 0.1674, 0.9425, 0.3833], ["O", 0.9883, 0.9928, 0.8805], ["O", 0.5377, 0.9491, 0.7516], ["Ca", 0.5165, 0.5424, 0.0279], ["Ti", 0.2405, 0.2135, 0.6502], ["O", 0.2335, 0.4518, 0.3699], ["Ca", 0.9269, 0.4305, 0.9375], ["O", 0.326, 0.5242, 0.0953], ["Ca", 0.392, 0.0947, 0.3236], ["O", 0.9056, 0.4939, 0.1574], ["O", 0.1657, 0.71, 0.6408], ["O", 0.5197, 0.7748, 0.5017], ["Ca", 0.8669, 0.9393, 0.2495], ["Ti", 0.2171, 0.3021, 0.4215], ["O", 0.5401, 0.3889, 0.1465], ["Ti", 0.7656, 0.2546, 0.6963], ["O", 0.0099, 0.5577, 0.7823], ["O", 0.6099, 0.7288, 0.9799], ["O", 0.9948, 0.8127, 0.1562], ["O", 0.8979, 0.7736, 0.9333], ["O", 0.6715, 0.5212, 0.6225], ["O", 0.7538, 0.9043, 0.81], ["O", 0.2142, 0.2069, 0.2977], ["Ti", 0.5611, 0.055, 0.0759], ["O", 0.2632, 0.5711, 0.819], ["O", 0.7198, 0.3015, 0.5452], ["O", 0.3331, 0.2506, 0.5128], ["Ti", 0.0429, 0.8026, 0.0139], ["Ti", 0.0709, 0.155, 0.2217], ["Ca", 0.1865, 0.2676, 0.9284], ["O", 0.1154, 0.2558, 0.5324], ["O", 0.4444, 0.6733, 0.6789], ["O", 0.0671, 0.9239, 0.5253], ["Ti", 0.9741, 0.1246, 0.7694], ["O", 0.5426, 0.9072, 0.1076], ["O", 0.4973, 0.2755, 0.3559], ["Ti", 0.6167, 0.7685, 0.1583]]}, "run_times": ["r²SCAN and HSE06 on the channel's crystal in our DFT code (8 atoms): 120 s on 16 vCPUs (Intel Xeon).", "melt and quench of the insulator on the channel with PET-MAD, 10 runs (223 atoms): 451 to 1,627 s each on 16 vCPUs (AMD EPYC, Intel Xeon).", "r²SCAN relaxation of the stack in our DFT code, 10 runs (223 atoms): 188 to 380 s each on 16 vCPUs (AMD EPYC, Intel Xeon).", "melt, quench and vibrations of the glass with PET-MAD, on its energy's gradient, 6 runs (108 atoms): 2,943 to 4,393 s each on 4 vCPUs (AMD EPYC).", "r²SCAN relaxation of the glass in our DFT code, 6 runs (108 atoms): 282 to 635 s each on 16 vCPUs (AMD EPYC, Intel Xeon).", "levels of the glass in our DFT code, once with HSE06 and twice with dielectric-dependent PBE0, 6 runs (108 atoms): 294 to 841 s each on 16 vCPUs (AMD EPYC, Intel Xeon)."]}